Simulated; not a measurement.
{"formula": "In2O3", "space_group": "Ia-3", "property": "point defect", "of": {"defect": "Na on In's site", "site": ["In", "24d", 0.2839, 0, 0.25]}, "method": {"name": "DD-RSH-CAM supercell at one k-point, with the atoms relaxed from where r²SCAN left them after a search in PBEsol, and corrected for its size, with r²SCAN's changes of energy in a larger supercell of 160 atoms", "program": "VASP 6.6.1, with our DFT code for the band gap and the permittivities, and pydefect 0.10.1 for the correction", "known_error": "This sort of defect wasn't checked systematically, but donors' levels deeper than 0.1 eV were 0.4 eV from measured ones on average, and anion vacancies' 0.2 eV; those tests had no larger supercell and no relaxation in the hybrid. This method failed a later check on impurities of many sorts, though it would have passed without the cases in Ge. It missed 6 of 24 measured levels, and we allowed at most a fifth. With each missed one put at a band edge, it was off by 19% of the gap on average, and a guess of mid-gap by 28%. That leaves out 82 more, which it hadn't settled or hadn't been run for. Of the 17 in hosts other than Ge it missed 3, and was off by 14%, against that guess's 25%."}, "notes": ["The remaining notes are on the crystal's structure and ground state.", "The gap of an oxide of Zn, Cd, In or tetravalent Sn in r²SCAN is often half the real one."], "structure": {"cell": {"a": 10.158}, "sites": [["In", "8a", 0, 0, 0], ["In", "24d", 0.2839, 0, 0.25], ["O", "48e", 0.0954, 0.1402, 0.6321]], "relaxed_in": "r²SCAN", "starting_structure": "a measured one from the Crystallography Open Database"}, "values": {"host_band_gap_eV": 3.7, "stable_charges": [2, 1, 0, -1, -2], "further_charges_may_be_stable": true, "transition_levels": [{"charges": "+2/+1", "above_valence_band_eV": 1.27, "below_conduction_band_eV": 2.43}, {"charges": "+1/0", "above_valence_band_eV": 2.1, "below_conduction_band_eV": 1.59}, {"charges": "0/-1", "above_valence_band_eV": 2.31, "below_conduction_band_eV": 1.39}, {"charges": "-1/-2", "above_valence_band_eV": 2.49, "below_conduction_band_eV": 1.2}], "capture_of_a_carrier": {"charge_before": 0, "captures": "hole", "zero_phonon_line_eV": 2.1, "relaxation_energy_eV": 1.67, "mean_phonon_energy_meV": 79, "huang_rhys_factor": 21.3, "classical_barrier_to_nonradiative_capture_eV": 0.03, "emission_peak_if_radiative_eV": null, "emission_width_at_300_K_eV": null}}, "ground_state": {"method": "r²SCAN", "program": "our DFT code", "energy_above_hull_meV_per_atom": 0, "magnetic_order": "none"}, "notes_on_the_results": {"notes": ["Charges from +4 to −2 were calculated, in a supercell of 80 atoms whose images lie 10.2 Å apart. There, at one mean-value k-point, away from Γ, VASP relaxed 83 defect structures with PBEsol, and then, with r²SCAN, the best at each charge that the defect held. A relaxation stops, often at its first step in the second functional, once it is predicted to gain under 4 meV more in the first or 8 meV in the second, and that gain is counted. One that runs out of steps may have up to 50 meV left. The size correction (after Kumagai and Oba) uses a static permittivity of 10.5. Each of two sites of In had its own search through the charges. The numbers here are for the site In2, on which the defect costs least in PBEsol at a charge of −2.", "VASP then relaxed the perfect cell and seven of the defect's structures in DD-RSH-CAM, on the same lattice. The perfect cell's atoms moved by up to 0.02 Å, which gained 0.05 eV, and the defect's structures were given the same moves beforehand. The valence-band top is the perfect cell's highest level, moved by r²SCAN's step from its k-point to the true top. The gap of 3.70 eV is DD-RSH-CAM's by our DFT code on r²SCAN's structure, plus the 0.01 eV by which relaxing widened it at the cell's k-point. DD-RSH-CAM's share of exact exchange falls from 100% at short range to 23% at long range, which is the inverse of the crystal's electronic permittivity, and is half way between at 0.3 Å.", "With r²SCAN, VASP also relaxed the states that are stable or nearly so in a larger supercell, of 160 atoms whose images lie 14.4 Å apart, and corrected them likewise. That changed their energies by −0.03 eV at 0, −0.05 eV at −1 and +0.01 eV at −2. DD-RSH-CAM wasn't run in that cell, and its energies at those charges are given the same changes.", "As the Fermi level rises through the gap, the defect's charge goes from +2 to +1, then 0, then −1, then −2. (+2/+1) lies 1.27 eV above the valence-band top and 2.43 eV below the conduction-band bottom. (+1/0) lies 2.10 eV above the valence-band top and 1.59 eV below the conduction-band bottom. (0/−1) lies 2.31 eV above the valence-band top and 1.39 eV below the conduction-band bottom. (−1/−2) lies 2.49 eV above the valence-band top and 1.20 eV below the conduction-band bottom.", "Counting from the valence-band top, the study from r²SCAN's energies, in HSE06's gap of 2.6 eV, has (0/−1) at 1.39 eV; (−1/−2) at 1.58 eV. That puts (0/−1) 1.20 eV and (−1/−2) 1.01 eV below HSE06's conduction-band bottom. That study's energy at a charge of −1 isn't plain r²SCAN's, whose self-interaction tends to spread a carrier. The trapped hole's energy is taken from its orbital, as calculated in the same structure without that carrier.", "At a charge of −2, it has 6 O at 2.27 to 2.41 Å, where In had 6 O at 2.14 to 2.21 Å. At a charge of −1, with one unpaired electron and 85% of the atoms' spin on one O, it has 6 O at 2.21 to 2.53 Å, where In had 6 O at 2.14 to 2.21 Å. At a charge of 0, it has 6 O at 2.23 to 2.35 Å, where In had 6 O at 2.14 to 2.21 Å, and 2 O atoms have moved 0.8 Å off their sites, and two O have formed a bond of 1.49 Å. At a charge of +1, with one unpaired electron and 93% of the atoms' spin on two O, it has 6 O at 2.19 to 2.31 Å, where In had 6 O at 2.14 to 2.21 Å, and lies 0.4 Å off the site, and 2 O atoms have moved 0.9 Å off their sites, and two O have formed a bond of 1.30 Å. At a charge of +2, with two unpaired electrons and 88% of the atoms' spin on three O, it has 6 O at 2.17 to 2.39 Å, where In had 6 O at 2.14 to 2.21 Å, and lies 0.4 Å off the site, and 2 O atoms have moved 0.9 Å off their sites, and two O have formed a bond of 1.30 Å.", "At a charge of +4 the run of a structure that isn't among the stable ones in r²SCAN didn't finish soundly, and is left out.", "The defect's own relaxation in DD-RSH-CAM gained 0.90 eV at +2, 0.30 eV at +1, 0.12 eV at 0, 0.70 eV at −1 and 0.06 eV at −2. With self-interaction taken out, the study in r²SCAN traps a hole 1.58 eV from the valence-band top, at a charge of −1. Methods can differ by half an eV or more on such a carrier, even on one structure.", "At a charge of 0 the defect can capture a hole from the valence-band top, which frees 2.10 eV. The atoms then move, by 3.2 amu^½ Å in mass-weighted distance, and give 1.67 eV to phonons, so the emission peaks at 0.43 eV. Of that relaxation, 0.29 eV is the correction for the cell's size, mostly for the ions' polarisation beyond it. The motion and its forces are only those within the cell. By the forces that set off that motion, the phonons' mean energy is 79 meV, and so the Huang–Rhys factor is 21. That makes the band 0.85 eV wide at half its height in the cold, and 0.90 eV at 300 K. The two states' parabolas cross 0.03 eV up, which is the classical barrier to capture without light. Any error in DD-RSH-CAM's gap passes into these energies. Stiff modes rule the phonons' mean energy, so the Huang–Rhys factor is a lower bound. By these energies so much of what the capture frees goes to phonons that it would hardly give light, so its peak and width are only for information. This hybrid's light wasn't checked against measurement.", "The levels on the other site are only for information, and are from r²SCAN's energies in the first supercell, counted from HSE06's valence-band top. On In1 it costs 0.14 eV more in mid-gap, and has (+1/−1) unsettled at 0.90 eV; (−1/−2) at 1.51 eV.", "Each charge's spin was chosen at a k-point that splits degenerate levels, and in PBEsol unless another came close there, so a higher one may be the true one. This Na has no valence electron left to give once the defect's charge is −2, so at 0 the further holes are on the host's atoms. Only the nearest neighbours are listed, so longer bonds may be left out. An element's sites are numbered in the order in which the structure lists them.", "The charges 0 and −1 are stable by 0.10 eV at most, which is within this method's error, so they may not all be stable. In our tests on nine oxides of Zn, Cd or main-group metals, DD-RSH-CAM's gap was always wider than the measured one, by 0.7 eV on average. So this gap may be too wide, and levels may lie nearer one edge or both than is given.", "The functionals r²SCAN, HSE06 and DD-RSH-CAM agree that this defect can turn negative (an acceptor level), but not on whether it can also turn positive (a donor level): in r²SCAN it is stable at a charge of 0, −1 and −2; in HSE06 at +2, +1, 0 and −2; in DD-RSH-CAM at +2, +1, 0, −1 and −2. A level counts here however deep it is, and needn't dope the crystal. In r²SCAN a state at a disputed charge isn't counted, so that difference may not be real. Further charges may be stable in each. Of the levels that can be compared, (+2/+1) differs most: HSE06 and DD-RSH-CAM put it 5% and 34% of the way up their gaps, and differ by 29% of the gap. These results aren't independent: each hybrid starts from r²SCAN's structures and spins and tries no other charge, and r²SCAN takes HSE06's band edges.", "Across a series of dopants on In's site in this crystal, r²SCAN and HSE06 mostly agree on the trend of the levels that both give as values. Among 13 dopants, 40 pairs of those levels have the same charges and lie at least 5% of the gap apart in some functional, and both put 38 of these pairs in the same order. That leaves out any level that one of them doesn't settle, on which they may agree less. On whether a dopant can turn positive, negative, both or neither anywhere in the gap, they agree for 12 of the 14 whose stable charges both give. DD-RSH-CAM has too few of those levels to be compared."]}, "run_times": {"this_property": ["Our DFT code, r²SCAN DFPT permittivity and Born charges with their ground state (40 atoms, 3×3×3 k-mesh, further k-points of its own for the field's response): 66 s on 16 vCPUs (AMD EPYC).", "Our DFT code, RPA@r²SCAN dielectric matrix at one q-point with its ground state (40 atoms, 1 k-point, 2,186 empty bands, 100 eV screening cutoff): 75 s on 16 vCPUs (AMD EPYC).", "Our DFT code, DD-RSH-CAM single point (40 atoms, 3×3×3 k-mesh): 2.2 min on 16 vCPUs (AMD EPYC).", "Our DFT code, DD-RSH-CAM's screened stand-in single point with band energies (40 atoms, 3×3×3 k-mesh, bands at 4 k-points): 3.5 min on 32 vCPUs (AMD EPYC).", "Our DFT code, r²SCAN single point (40 atoms, 3×3×3 k-mesh): 7 s on 4 vCPUs (AMD EPYC).", "Our DFT code, HSE06 single point with band energies (40 atoms, 3×3×3 k-mesh, bands at 4 k-points): 1.7 min on 32 vCPUs (AMD EPYC).", "Our DFT code, r²SCAN single point with band energies (40 atoms, 32 k-points, bands at 4 k-points): 18 s on 4 vCPUs (AMD EPYC).", "Our DFT code, r²SCAN DFPT Γ-point phonons, permittivity and Born charges with their ground state (40 atoms, 3×3×3 k-mesh, further k-points of its own for the field's response): 2.6 min on 16 vCPUs (AMD EPYC).", "pydefect, finite-size charge corrections, 99 runs: 2 to 5 s each on 4 vCPUs, summing to 4.2 min.", "Its runs, timed or not, include those on the perfect crystal, and the semilocal search for the defect's structures."]}}